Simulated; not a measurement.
{"formula": "PtO2N2", "space_group": "R-3m", "property": "a calculation that gave no result", "of": {"calculation": "the phonons' Boltzmann equation", "settings": {"functional": "r2SCAN", "temperature": 300, "grain": 100}}, "method": {"name": "the phonons' Boltzmann equation, for the crystal as relaxed in r²SCAN+rVV10", "program": "dft"}, "notes": ["The remaining notes are on the crystal's structure and ground state.", "In our tests on compounds of Rh, Ir, Pd, Pt or Au with oxygen or a halogen, the gap in r²SCAN+rVV10 was typically 30 to 50% narrower than HSE06's, which may itself be too wide."], "structure": {"cell": {"a": 3.134, "c": 23.612}, "sites": [["Pt", "3a", 0, 0, 0], ["O", "6c", 0, 0, 0.2942], ["N", "6c", 0, 0, 0.4768]], "relaxed_in": "r²SCAN+rVV10", "starting_structure": "a calculated one from the Alexandria database"}, "ground_state": {"method": "r²SCAN+rVV10", "program": "dft", "energy_above_hull_meV_per_atom": 73, "magnetic_order": "none"}, "notes_on_the_results": {"notes": ["The conductivity isn't settled, since the fitted force constants miss the harmonic forces by 23.7%, where the limit is 5%. That is a failure of the fit, which can come of displacing a loosely held atom too far, and isn't a finding about the crystal."]}, "run_times": {"this_calculation": ["Drawing of randomly displaced supercells: 1 s on 4 vCPUs (AMD EPYC).", "r²SCAN+rVV10 single point, 116 runs: from 6 s (20 atoms, 2×2×2 k-mesh) to 17 s (30 atoms, 12 k-points) on 4 vCPUs (AMD EPYC), summing to 20 min.", "r²SCAN+rVV10 single point, 2 runs (30 atoms, 16 k-points): 6 to 7 s each on 16 vCPUs (AMD EPYC).", "r²SCAN DFPT permittivity and Born charges with their ground state (5 atoms, 338 k-points, further k-points of its own for the field's response): 12 s on 4 vCPUs (AMD EPYC).", "phono3py, harmonic phonons, after a fit of force constants to given forces (5 atoms, 2,601 q-points): 16 s on 16 vCPUs (AMD EPYC).", "Together these used 88 vCPU-minutes."]}}